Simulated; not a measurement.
{"formula": "Sr2FeMoO6", "space_group": "Fm-3m", "property": "surface energy and work function", "of": {"face": "(1 0 0)", "terminations": ["Sr2O2, with FeMoO4 at 1.97 Å beneath it as cut", "FeMoO4, with Sr2O2 at 1.97 Å beneath it as cut"]}, "method": {"name": "r²SCAN on a slab", "program": "dft", "known_error": "In our r²SCAN tests on four faces of Fe and Ni, work functions were 0.25 to 1.0 eV too low, and Fe's mean surface energy matched measurement; other magnets' are untested."}, "notes": ["The slab was started in the crystal's magnetic order, and no other was tried at the face.", "The surface stress is rough: in our test on one face of a metal, it went from 0.8 to 1.9 N/m with the mesh and the thickness.", "The moments are sizes, for each element's outermost atoms, however deep those lie. Each is within a sphere whose radius is about 0.4 of its atom's shortest bond, so a change in that bond at the face changes the value by that alone.", "The cut breaks 25.7 Sr–O (2.79 Å), 3.2 Fe–O (2.01 Å) and 3.2 Mo–O (1.93 Å) bonds per nm², for the two new faces together.", "The slab's two sides differ, so its energy and stress are their means, and any pair of numbers is in the order of the terminations.", "In r²SCAN+U (U = 2.5 eV on Fe and 2.7 eV on Mo) the crystal is a metal. Here it's relaxed and cut without the U, which our slabs keep only for closed shells, or for magnets with a clear gap. The slab's d or f electrons may still have settled in other orbitals than the crystal's, which isn't checked directly.", "The slab's atoms weren't shaken in DFT, so any distortion that orders the orbitals at the face may have been missed. In our tests with a U on six faces whose ions have a choice of orbitals, shaking lowered two surface energies, by 12 and 23%.", "The slab is bare and stoichiometric. A learned potential (PET-OMat) chose its cut and starting positions, from which r²SCAN relaxed it, with its middle held. A reconstruction may have been missed, and no other thickness was tried.", "The remaining notes are on the crystal's structure and ground state.", "A measured crystal that otherwise matches it is reported with a distortion to a lower symmetry, which the calculated one lacks.", "Without a U, r²SCAN can turn an insulating oxide or halide with moments into a metal.", "r²SCAN can give a metal moments that are too large, or that the real one lacks, and can choose the wrong order."], "caution": "Some of these results are doubtful; see the notes after them.", "structure": {"cell": {"a": 7.892}, "sites": [["Sr", "8c", 0.25, 0.25, 0.25], ["Fe", "4a", 0, 0, 0], ["Mo", "4b", 0.5, 0.5, 0.5], ["O", "24e", 0.2549, 0, 0]], "relaxed_in": "r²SCAN", "starting_structure": "a measured one from the Crystallography Open Database", "slab": {"atoms": 30, "thickness_A": 11.8, "surface_cell": {"a": 5.58, "b": 5.58, "gamma": 90.0}}}, "values": {"mean_surface_energy_J_per_m2": 1.21, "work_function_eV": [1.94, 4.02], "mean_tensile_surface_stress_averaged_over_directions_N_per_m": 2.0, "outer_atoms_move_out_from_slab_middle_A": [{"O": 0.02, "Sr": -0.22}, {"Fe": -0.06, "Mo": -0.13, "O": -0.01}], "moment_within_spheres_of_topmost_atoms_μB": [{"Fe": 3.72}, {"Fe": 3.58}], "their_moment_within_spheres_in_the_crystal_μB": [{"Fe": 3.74}, {"Fe": 3.74}]}, "ground_state": {"method": "r²SCAN", "program": "dft", "energy_above_hull_meV_per_atom": 0, "magnetic_order": "ferrimagnetic"}, "notes_on_the_results": {"notes": ["Relaxed in a learned potential, the crystal itself gains a little by distorting, which may have lowered this surface energy by up to 0.05 J/m².", "The remaining notes are on the crystal's structure and ground state.", "An atom of Fe has a shortest bond of 2.01 Å, against 1.86 in the starting structure. So it may have ended in a higher spin state than the real crystal's, and then the structure, moments and gap aren't the real one's.", "The crystal's relaxation began in space group I4/mmm with 10 atoms in the primitive cell, and ended within 0.03 Å of the higher symmetry of space group Fm-3m.", "The Fe ions lie on a symmetry axis and, by a rough count from the net moment, may have their d level partly filled. Uniform strains that split it led to no clearly lower state, but no run started from a Jahn–Teller distortion that alternates from ion to ion. So r²SCAN could have missed a gap that needs such a distortion, or an order of the orbitals or charges."]}, "run_times": {"this_property": ["The learned potential PET-OMat, first guess at the structure, which DFT may not use (10 atoms): 8 s on 4 vCPUs (Intel Xeon).", "The learned potential PET-OMat, screening and relaxations of candidate slabs, 4 runs (at most 96 atoms): from 53 s (1 face) to 3.4 min (8 faces) on 16 vCPUs (Intel Xeon), summing to 8.3 min.", "r²SCAN relaxation in a fixed cell, 4 runs (spin-polarised, cell with vacuum): from 50 s (30 atoms, 49 k-points, 6 steps) to 7.4 min (60 atoms, 21 k-points, 9 steps) on 16 vCPUs (AMD EPYC), summing to 12 min.", "r²SCAN single point, 7 runs (spin-polarised): from 41 s (30 atoms, 100 k-points, cell with vacuum) to 7.4 min (60 atoms, 50 k-points, cell with vacuum) on 16 vCPUs (AMD EPYC), summing to 16 min.", "r²SCAN single point (10 atoms, 1,500 k-points, spin-polarised): 2.1 min on 4 vCPUs (AMD EPYC).", "Together these used 9.8 vCPU-hours.", "These runs were for 4 cuts of its faces together."]}}